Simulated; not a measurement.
{"formula": "Ba4WN4Cl2", "space_group": "P2_1/m", "property": "surface energy and band edges", "of": {"face": "(1 0 1)", "termination": "half a plane of Ba, with BaCl at 1.08 Å beneath it as cut"}, "method": {"name": "r²SCAN+rVV10 on a slab", "program": "dft"}, "notes": ["The cut leaves half of one plane on each side, and a face that ends in a whole plane can have very different values.", "The slab is bare and stoichiometric. A learned potential (PET-OMat) chose its cut and starting positions, from which r²SCAN+rVV10 relaxed it.", "The values leave out spin–orbit coupling.", "The remaining notes are on the crystal's structure and ground state.", "The gap in r²SCAN+rVV10 is typically 20 to 30% too narrow, by our tests."], "caution": "Some of these results are doubtful; see the notes after them.", "structure": {"cell": {"a": 8.435, "b": 6.151, "c": 10.679, "beta": 100.16}, "sites": [["Ba", "2e", -0.0021, 0.25, 0.3682], ["Ba", "2e", 0.2891, 0.25, 0.7105], ["Ba", "2e", 0.4411, 0.25, 0.3798], ["Ba", "2e", 0.8126, 0.25, 0.913], ["W", "2e", 0.7759, 0.25, 0.6007], ["N", "2e", 0.6109, 0.25, 0.6966], ["N", "2e", 0.9674, 0.25, 0.7171], ["N", "4f", 0.2398, 0.5026, 0.5028], ["Cl", "2e", 0.1614, 0.25, 0.1026], ["Cl", "2e", 0.6584, 0.25, 0.1613]], "relaxed_in": "r²SCAN+rVV10", "starting_structure": "a calculated one from the Materials Project", "slab": {"atoms": 44, "thickness_A": 12.0, "surface_cell": {"a": 6.15, "b": 14.73, "gamma": 90.0}}}, "values": {"surface_energy_J_per_m2": null, "ionisation_energy_eV": null, "electron_affinity_eV": null}, "ground_state": {"method": "r²SCAN+rVV10", "program": "dft", "energy_above_hull_meV_per_atom": 0, "magnetic_order": "none"}, "notes_on_the_results": {"notes": ["More than 3.5 Å below the face, neighbouring atoms move 0.5 Å against each other as the slab relaxes, so it may no longer be a piece of this crystal. So its figures are unreliable, and none is given as a value.", "The cut breaks 8.8 Ba–Cl (3.26 to 3.36 Å) and 6.6 Ba–N (2.74 to 3.15 Å) bonds per nm², besides 2.2 Ba–N (3.43 Å) contacts, for the two new faces together."], "on_the_method": {"known_error": "None applies, since it gives no value."}}, "run_times": {"this_property": ["The learned potential PET-OMat, first guess at the structure, which DFT may not use (22 atoms): 9 s on 4 vCPUs (AMD EPYC).", "The learned potential PET-OMat, screening and relaxations of candidate slabs, 3 runs (at most 128 atoms): from 98 s (1 face) to 10 min (14 faces) on 16 vCPUs (AMD EPYC), summing to 14 min.", "r²SCAN+rVV10 relaxation in a fixed cell, 9 runs (6 k-points, cell with vacuum): from 21 s (22 atoms, 6 steps) to 50 s (44 atoms, 7 steps) on 16 vCPUs, summing to 5.7 min.", "r²SCAN+rVV10 single point, 13 runs: from 10 s (22 atoms, 12 k-points, cell with vacuum) to 48 s (66 atoms, 8 k-points, cell with vacuum) on 16 vCPUs, summing to 4.8 min.", "r²SCAN+rVV10 single point, 3 runs: from 18 s (22 atoms, 4 k-points, cell with vacuum) to 45 s (44 atoms, 2 k-points, cell with vacuum) on 4 vCPUs, summing to 82 s.", "r²SCAN+rVV10 single point with band energies, 4 runs (cell with vacuum): from 40 s (44 atoms, 12 k-points, bands at 16 k-points) to 86 s (66 atoms, 8 k-points, bands at 14 k-points) on 16 vCPUs (AMD EPYC), summing to 4.4 min.", "r²SCAN+rVV10 single point with band energies, 2 runs (22 atoms, 18 k-points, bands at 1 k-point): 18 to 19 s each on 4 vCPUs (AMD EPYC).", "HSE06 single point with band energies (22 atoms, 18 k-points, bands at 1 k-point): 18 s on 16 vCPUs (AMD EPYC).", "HSE06 single point, 4 runs (cell with vacuum): from 34 s (22 atoms, 4 k-points) to 68 s (44 atoms, 4 k-points) on 16 vCPUs (AMD EPYC), summing to 3.3 min.", "Together these used 8.9 vCPU-hours.", "These runs were for 5 cuts of its faces together."]}}